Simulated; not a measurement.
{"formula": "NaGaO2", "space_group": "Pna2_1", "property": "point defect", "of": {"defect": "Mn on Ga's site"}, "method": {"name": "DD-RSH-CAM supercell at one k-point, with the atoms held where r²SCAN left them after a search in PBEsol, and corrected for its size", "program": "VASP 6.6.1, with our DFT code for the band gap and the permittivities, and pydefect 0.10.1 for the correction", "known_error": "Only four levels of V to Ni in semiconductors were checked, which were 0.5 eV from measured ones on average and up to 1.2."}, "notes": ["Charges from +4 to −2 were calculated, in a supercell of 64 atoms whose images lie 10.5 Å apart. There, at one mean-value k-point, away from Γ, VASP relaxed 39 defect structures with PBEsol, and then, with r²SCAN, the best at each charge that the defect held. A relaxation stops, often at its first step in the second functional, once it is predicted to gain under 4 meV more in the first or 8 meV in the second, and that gain is counted. One that runs out of steps may have up to 50 meV left. The size correction (after Kumagai and Oba) uses a static permittivity of 5.3 to 6.8 by axis.", "VASP then ran DD-RSH-CAM on six of the defect's structures and on the perfect cell, with the atoms held. Those are the states that were stable in r²SCAN or might become so, with any other spin that lay lowest in PBEsol but that neither of the two could hold, and the hybrid hasn't tested any other charge. The valence-band top is the perfect cell's highest level, moved by r²SCAN's step from its k-point to the true top, and the gap of 7.0 eV is DD-RSH-CAM's by our DFT code. DD-RSH-CAM's share of exact exchange falls from 100% at short range to 34% at long range, which is the inverse of the crystal's electronic permittivity, and is half way between at 0.4 Å.", "Where Mn has a partly filled d or f shell, its levels are less sure, since its structures and spins come from semilocal functionals, and a hybrid too can misplace such a shell.", "Only the nearest neighbours are listed, so longer bonds may be left out.", "In our tests on nine oxides of Zn, Cd or main-group metals, DD-RSH-CAM's gap was always wider than the measured one, by 0.7 eV on average. So this gap may be too wide, and levels may lie nearer one edge or both than is given.", "The remaining notes are on the crystal's structure and ground state.", "The gap in r²SCAN is typically 20 to 30% too narrow, by our tests."], "caution": "Some of these results are doubtful; see the notes after them.", "values": {"host_band_gap_eV": 6.95, "stable_charges": null, "transition_levels": [{"charges": "+4/+1", "above_valence_band_eV": null, "below_conduction_band_eV": null}, {"charges": "+1/0", "above_valence_band_eV": null, "below_conduction_band_eV": null}, {"charges": "0/-1", "above_valence_band_eV": null, "below_conduction_band_eV": null}]}, "structure": {"cell": {"a": 5.516, "b": 7.189, "c": 5.284}, "sites": [["Na", "4a", 0.0673, 0.1225, 0], ["Ga", "4a", 0.0639, 0.6262, 0.0159], ["O", "4a", 0.0398, 0.5888, 0.3617], ["O", "4a", 0.1124, 0.1632, 0.4353]], "relaxed_in": "r²SCAN", "starting_structure": "a measured one from the Crystallography Open Database"}, "ground_state": {"method": "r²SCAN", "program": "our DFT code", "energy_above_hull_meV_per_atom": 0, "magnetic_order": "none"}, "notes_on_the_results": {"notes": ["As the Fermi level rises through the gap, the defect's charge seems to go from +4 to +1, then 0, then −1. (+4/+1) isn't settled: at a charge of +3, a further electron may well be held like the one before it, but this method can't show by how much. Whatever that state's energy, the charges +4 and +2 cross 1.54 eV above the valence-band top and 5.41 eV below the conduction-band bottom. The charge of +1 may not be stable at all, since the state at a charge of +3 may lie lower. (+1/0) isn't settled, and came out 2.22 eV above the valence-band top and 4.73 eV below the conduction-band bottom. (0/−1) isn't settled, and came out 4.49 eV above the valence-band top and 2.46 eV below the conduction-band bottom.", "Counting from the valence-band top, the study from r²SCAN's energies, in HSE06's gap of 4.7 eV, has (+2/+1) at 1.16 eV; (+1/0) at 2.35 eV; (0/−1) at 3.87 eV. That puts (+2/+1) 3.49 eV, (+1/0) 2.30 eV and (0/−1) 0.78 eV below HSE06's conduction-band bottom.", "At a charge of +4, with four unpaired electrons and 49% of the atoms' spin on one Mn, it has 4 O at 1.69 Å, where Ga had 4 O at 1.85 Å. At a charge of +1, with three unpaired electrons and 89% of the atoms' spin on one Mn, it has 4 O at 1.79 Å, where Ga had 4 O at 1.85 Å. At a charge of 0, with four unpaired electrons and 97% of the atoms' spin on one Mn, it has 4 O at 1.87 to 1.90 Å, where Ga had 4 O at 1.85 Å. At a charge of −1, with five unpaired electrons and 97% of the atoms' spin on one Mn, it has 4 O at 1.99 to 2.02 Å, where Ga had 4 O at 1.85 Å.", "At a charge of +4, DD-RSH-CAM leaves a force of 4.3 eV/Å, net of any in the perfect cell, on an atom, so that state might gain up to some tenths of an eV by relaxing.", "These further numbers aren't settled. By DD-RSH-CAM's own states, at +4, +2, +1, 0 and −1, (+4/+1) lies 1.37 eV above the valence-band top."]}, "run_times": {"this_property": ["Our DFT code, r²SCAN DFPT permittivity and Born charges with their ground state (16 atoms, 48 k-points, further k-points of its own for the field's response): 19 s on 16 vCPUs (Intel Xeon).", "Our DFT code, RPA@r²SCAN dielectric matrix at one q-point with its ground state (16 atoms, 2 k-points, 874 empty bands, 150 eV screening cutoff): 11 s on 16 vCPUs (AMD EPYC).", "Our DFT code, DD-RSH-CAM single point (16 atoms, 36 k-points): 54 s on 16 vCPUs (AMD EPYC).", "Our DFT code, DD-RSH-CAM's screened stand-in single point with band energies (16 atoms, 36 k-points, bands at 1 k-point): 53 s on 16 vCPUs (AMD EPYC).", "Our DFT code, r²SCAN single point (16 atoms, 48 k-points): 7 s on 4 vCPUs (AMD EPYC).", "Our DFT code, HSE06 single point with band energies (16 atoms, 36 k-points, bands at 1 k-point): 28 s on 16 vCPUs (Intel Xeon).", "Our DFT code, r²SCAN single point with band energies (16 atoms, 96 k-points, bands at 4 k-points): 17 s on 4 vCPUs (Intel Xeon 6975P-C).", "Our DFT code, r²SCAN DFPT Γ-point phonons, permittivity and Born charges with their ground state (16 atoms, 48 k-points, further k-points of its own for the field's response): 1.7 min on 4 vCPUs (Intel Xeon 6975P-C).", "pydefect, finite-size charge corrections, 46 runs: 2 to 5 s each on 4 vCPUs, summing to 1.9 min.", "Its runs, timed or not, include those on the perfect crystal, and the semilocal search for the defect's structures."]}}